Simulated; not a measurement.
{"property": "XPS core-level shifts at a defect", "host": "zinc-blende AlAs", "formula": "AlAs", "space_group": "F-43m", "defect": "As on a site of Al", "symbol": "As_Al(0)", "charge": 0, "series": ["Core-level shifts of the host's atoms around native defects in zinc-blende AlAs"], "method": "Every value is calculated by DFT, and not measured, in the plane-wave PAW program VASP 6.6.1. The cell has 216 sites, on a lattice from r²SCAN in our DFT code, with one mean-value k-point, a cutoff of 320 eV and the PAW files Al_GW and As_GW. The start is the lowest state of this charge in an earlier search of many sites, shapes and spins, in r²SCAN and HSE06. Its relaxation is in the meta-GGA r²SCAN, as a closed shell. That state's bonds, charges and core levels are used to choose at most three atoms, within 5.5 Å of the defect. On that structure, r²SCAN, the screened hybrid HSE06 and the GGA PBEsol give each one's binding energy as the difference of two total energies (ΔSCF), without and with a whole core hole. Its electron leaves the cell, the valence electrons relax, and the atoms and the other core electrons are held. The hole has no spin, and there is no spin–orbit coupling. Such an energy holds a constant of the PAW file, so only its shift is given, from a reference in the same supercell. Our own code aligns each cell with the perfect one by its far atoms' core levels, and takes out the potential of a charged defect's images, as Kumagai and Oba's point charges (Phys. Rev. B 89, 195205) in the crystal's calculated static permittivity. Bader charges are from critic2, with the smooth valence density summed in the whole density's basins, so they can differ from all-electron ones. The warm-ups start from neutral atoms' density, which in a charged cell draws a harmless warning from VASP's mixer (BRMIX).", "definitions": "A positive shift is to a higher binding energy. It's that between two peaks of one sample, with one Fermi level, in the limit of few defects. A defect that moves the Fermi level also moves all the peaks together, which isn't counted. A charged defect's own potential is counted, with no screening by free carriers or by a nearby defect of the other sign. The initial-state part is from the Kohn–Sham core level in the ground state, and the screening part is the rest, which is negative where the electrons screen the hole better than at the reference. The final state is the one that an SCF with a closed shell reached, and there are no satellites, widths or intensities. Few atoms lie beside a dilute defect, so a shift doesn't show that its peak could be seen. A small v is a vacancy.", "lab_check": "This method missed its lab check, whose mark was a mean miss of 25%. On 36 shifts of a host's atom with one or two known bonds changed, r²SCAN's mean miss was 0.63 eV, or 56% of the measured shifts' mean size (59% in HSE06 and 52% in PBEsol). Of the 34 that were measured at 0.3 eV or more, it gave 33 the right sign and 1 almost no shift, but it gave the smaller shift of Si–H in silicon the wrong sign. All are lines of O, C, Si, Ge or As, so no metal's line was checked, and none was measured at a lone defect in a bulk crystal. They are of the same bond at a surface, at an interface or in a film, where its strain, screening and charge differ. Our shift was too large in 13 of the 14 where our defect was charged (mostly O–H), and too small in 15 of the 22 where it was neutral. On 6 shifts between two forms of a guest, mostly in heavily doped or implanted samples, r²SCAN's mean miss was 2.55 eV (89%), with every sign right. Most of that miss is from two shifts in SiO₂ between forms of opposite charge, which it made about 2.5 times too large.", "known_error": "In our tests in r²SCAN, a cell about twice as large moved 35 shifts at 16 charged defects by a mean 0.02 eV (1.5% of their mean size) and at most 0.08, and 12 shifts at 6 neutral ones by a mean 0.04 eV (6%) and at most 0.15, at a deep defect in silicon. A cutoff of 600 eV with harder PAW files for the light elements moved 20 shifts by a mean 0.01 eV (0.7%). Like atoms' core levels in the perfect cells differ by up to 0.04 eV, and mostly by under 0.01, so a shift of under 0.1 eV means little. Searching 47 defects again, with three times the random moves, found a state that was over 0.1 eV lower at 5 of their 154 stable charges (3%), all in oxides.", "notes": ["With one k-point, atoms that should be alike beside a deep defect in silicon can differ in their places and shifts, and the most shifted of them is the one given. This host has shown the same error.", "This PAW file for As freezes the shallow 3d shell that holds the hole, which can put its shifts off, above all beside O or F. ", "In our tests on a few gas molecules, the frozen core of this PAW file for Al put two Al 2p shifts a mean 0.15 eV (12%) off all-electron ΔSCF's in PySCF."], "lines": [{"line": "As 3d", "atom": "As1", "which": "part of the defect itself, on no site of As's own or sharing one", "neighbours_in_r²SCAN": "4 As at 2.59 to 2.61 Å", "Bader_charge_in_r²SCAN_e": 0.24, "against": "the line of As in the perfect crystal", "note": "With the hole the far atoms feel only part of the charge that they do of a hole in the perfect crystal (67% in r²SCAN). So some charge may have fallen towards that hole, or another final state may lie close by, and this shift is less sure.", "shift_eV": {"r²SCAN": 1.04, "HSE06": 1.11, "PBEsol": 0.91}, "agreement_between_methods": "The three methods agree on the sign. They span 0.20 eV, or 20% of their mean size.", "parts_in_r²SCAN_eV": {"initial_state": 1.36, "screening": -0.32}, "alignment_and_images_included_in_r²SCAN_eV": 0.01, "reference_sites_in_r²SCAN": [{"neighbours": "4 Al at 2.46 Å", "Bader_charge_e": -1.99}]}, {"line": "Al 2p", "atom": "Al10", "which": "of the Al at and around the defect, the one with the largest initial-state shift, which is on or near a site of its own, 4.1 Å from the nearest part of the defect", "neighbours_in_r²SCAN": "4 As at 2.45 to 2.46 Å", "Bader_charge_in_r²SCAN_e": 2.0, "against": "the line of Al in the perfect crystal", "shift_eV": {"r²SCAN": 0.0, "HSE06": 0.0, "PBEsol": 0.0}, "agreement_between_methods": "The three methods agree that it's within 0.1 eV of zero. They span 0.00 eV.", "parts_in_r²SCAN_eV": {"initial_state": 0.02, "screening": -0.02}, "alignment_and_images_included_in_r²SCAN_eV": 0.01, "reference_sites_in_r²SCAN": [{"neighbours": "4 As at 2.46 Å", "Bader_charge_e": 1.99}]}], "structure_in_r²SCAN": {"shape": "One As lies on a 4-fold site of Al, with 4 As at 2.59 to 2.61 Å.", "largest_force_eV_per_Å": 0.01, "triplet_above_the_closed_shell_at_this_structure_and_k_point_eV": 1.03, "nearest_and_most_shifted_atoms": {"columns": "atom, x, y and z (Å from the defect's middle), Bader charge (e), and initial-state shift (eV; Al 2p and As 3d) from its own site in the perfect crystal, or for one of the defect's own atoms from its reference", "rows": ["As1 0.000 0.000 0.000 +0.24 +1.36", "As2 -1.498 1.496 -1.498 -1.55 +0.25", "As3 -1.528 -1.496 1.493 -1.56 +0.17", "As4 1.496 1.527 1.495 -1.56 +0.17", "As5 1.493 -1.497 -1.529 -1.56 +0.17", "Al6 2.852 0.007 2.850 +2.00 +0.00", "Al7 -0.009 -2.852 2.849 +2.00 +0.00", "Al8 2.850 -2.852 -0.011 +2.00 +0.00", "Al9 0.005 2.862 -2.865 +2.00 +0.02", "Al10 -2.864 -0.007 -2.865 +2.00 +0.02", "Al11 -2.866 2.864 0.004 +2.00 +0.02", "Al12 -0.014 2.874 2.857 +2.00 -0.01", "Al13 -2.875 0.012 2.856 +2.00 -0.01", "Al14 2.858 2.874 -0.015 +2.00 -0.01", "Al15 2.857 0.011 -2.877 +2.00 -0.01", "Al16 -2.875 -2.860 -0.015 +2.00 -0.01", "As17 1.411 -1.412 4.248 -1.99 +0.02", "As18 4.249 -1.412 1.409 -1.99 +0.02", "As19 1.410 -4.251 1.409 -1.99 +0.02"]}, "primitive_cell_Å": ["2.8394 -2.8394 0.0000", "-2.8394 0.0000 -2.8393", "2.8394 2.8394 0.0000"], "supercell_matrix": [[-3, -6, -3], [-3, 0, 3], [-3, 0, -3]], "nearest_image_Å": 17}, "run_times": ["r²SCAN relaxation in VASP, with core levels and a triplet's single point (216 atoms): 997 s on 16 vCPUs (Intel Xeon).", "r²SCAN relaxation of the perfect cell in VASP, with core levels (216 atoms): 472 s on 16 vCPUs (AMD EPYC).", "r²SCAN single point in VASP, and its Bader charges in critic2, 2 runs (216 atoms): 317 to 511 s each on 16 vCPUs (AMD EPYC).", "r²SCAN single points without a core hole and with each, in VASP, from a semilocal warm-up, 3 runs (216 atoms): 641 to 820 s each on 16 vCPUs (AMD EPYC).", "HSE06 single point without a core hole, in VASP, from a semilocal warm-up, 2 runs (216 atoms): 947 to 1,384 s each on 16 vCPUs (AMD EPYC).", "HSE06 single point with a core hole, in VASP, from a semilocal warm-up, 4 runs (216 atoms): 1,761 to 1,872 s each on 16 vCPUs (AMD EPYC).", "PBEsol single points without a core hole and with each, in VASP, from a semilocal warm-up, 3 runs (216 atoms): 235 to 552 s each on 16 vCPUs (AMD EPYC).", "PBEsol single point without a core hole, in VASP, from a semilocal warm-up (216 atoms): 310 s on 16 vCPUs (AMD EPYC)."]}